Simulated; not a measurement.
{"formula": "W2MoSe6", "space_group": "P-6m2", "property": "point defect", "of": {"defect": "Se on W's site"}, "method": {"name": "r²SCAN+rVV10 supercell at one k-point, searched from several starting structures in PBEsol, corrected for its size, and set against HSE06's band edges", "program": "VASP 6.6.1, with our DFT code for the band edges and the permittivity, and pydefect 0.10.1 for the correction"}, "notes": ["Charges from +2 to −2 were calculated, in a supercell of 81 atoms whose images lie 9.9 Å apart. There, at one mean-value k-point, away from Γ, VASP relaxed 20 defect structures with PBEsol, and then, with r²SCAN+rVV10, the best at each charge that the defect held. A relaxation stops, often at its first step in the second functional, once it is predicted to gain under 4 meV more in the first or 8 meV in the second, and that gain is counted. One that runs out of steps may have up to 50 meV left. The size correction (after Kumagai and Oba) uses a static permittivity of 5.6 to 14.7 by axis.", "Only the nearest neighbours are listed, so longer bonds may be left out.", "The remaining notes are on the crystal's structure and ground state.", "The gap in r²SCAN+rVV10 is typically 20 to 30% too narrow, by our tests."], "caution": "Some of these results are doubtful; see the notes after them.", "values": {"host_band_gap_eV": 1.53, "stable_charges": [0, -1, -2], "transition_levels": [{"charges": "0/-1", "above_valence_band_eV": 0.93, "below_conduction_band_eV": 0.61}, {"charges": "-1/-2", "above_valence_band_eV": 1.24, "below_conduction_band_eV": 0.3}], "formation_energy_with_fermi_level_at_valence_band_top_eV": {"+2": 3.11, "0": 3.06, "-1": 3.99, "-2": 5.22}, "formation_energy_with_fermi_level_in_mid_gap_eV": 3.06, "growth_for_these_energies": {"favours_the_defect": "most", "chemical_potentials_from_elements_at_0_K_eV": {"Se": 0.0, "W": -1.84}, "in_equilibrium_with": ["the phases into which the crystal would decompose, in its place", "elemental Se", "solid W₃MoSe₈ from the Materials Project", "solid WMoSe₄ from the Materials Project"]}, "opposite_growth": {"chemical_potentials_from_elements_at_0_K_eV": {"Se": -0.92, "W": 0.0}, "in_equilibrium_with": ["the phases into which the crystal would decompose, in its place", "elemental W", "solid W₃MoSe₈ from the Materials Project", "solid WMoSe₄ from the Materials Project"], "adds_to_formation_energy_eV": 2.76}, "unpaired_electrons": {"0": 0, "-1": 1, "-2": 0}, "capture_of_a_carrier": {"charge_before": -1, "captures": "hole", "zero_phonon_line_eV": 0.93, "relaxation_energy_eV": 0.03, "mean_phonon_energy_meV": null, "huang_rhys_factor": null, "classical_barrier_to_nonradiative_capture_eV": null, "emission_peak_if_radiative_eV": 0.89, "emission_width_at_300_K_eV": 0.1}}, "structure": {"cell": {"a": 3.301, "c": 20.302}, "sites": [["W", "2g", 0, 0, 0.3232], ["Mo", "1c", "1/3", "2/3", 0], ["Se", "2g", 0, 0, 0.0817], ["Se", "2h", "1/3", "2/3", 0.2412], ["Se", "2h", "1/3", "2/3", 0.4052]], "relaxed_in": "r²SCAN+rVV10", "starting_structure": "a calculated one from the Alexandria database"}, "ground_state": {"method": "r²SCAN+rVV10", "program": "our DFT code", "energy_above_hull_meV_per_atom": 11, "magnetic_order": "none"}, "notes_on_the_results": {"notes": ["Aligned by the mean electrostatic potential, HSE06's valence-band top lies 0.20 eV below r²SCAN+rVV10's, and its conduction-band bottom 0.21 eV above r²SCAN+rVV10's, whose gap is 1.13 eV with the supercell's settings. These values leave out spin–orbit coupling, which narrows the ground state's gap by 0.08 eV. Unless it is said below, a deep level stays put while those edges move, so its depth changes by that edge's shift.", "No positive state was found to be stable in the gap (though the crossing (+2/0) lies only 0.02 eV inside the valence band).", "At a charge of 0, it has 4 Se at 2.53 Å and 2 W at 2.76 Å, where W had 6 Se at 2.53 Å (of which 2 Se are now 3.10 to 3.16 Å away), and lies 0.7 Å off the site. At a charge of −1, with one unpaired electron and 73% of the atoms' spin on two W, it has 4 Se at 2.52 Å and 2 W at 2.76 Å, where W had 6 Se at 2.53 Å (of which 2 Se are now 3.11 to 3.16 Å away), and lies 0.7 Å off the site. At a charge of −2, it has 4 Se at 2.53 Å and 2 W at 2.77 Å, where W had 6 Se at 2.53 Å (of which 2 Se are now 3.13 to 3.18 Å away), and lies 0.7 Å off the site.", "At a charge of +2 it or the atoms near it can rearrange, but the best such structure that was found misses being stable by 0.04 eV where it comes nearest: it has 4 Se at 2.51 Å and 2 W at 2.72 to 2.80 Å, where W had 6 Se at 2.53 Å (of which 2 Se are now 3.17 Å away), and lies 0.7 Å off the site.", "These energies put the crystal 9 meV per atom above its competing phases of other formulas, which is within the functional's error, so it is taken as level with them, which narrows the chemical potentials' range or fixes them.", "At a charge of −1 the defect can capture a hole from the valence-band top, which frees 0.93 eV. The atoms then move, by 1.1 amu^½ Å in mass-weighted distance, and give 0.03 eV to phonons, so the emission peaks at 0.89 eV. They relax too little within the cell for the phonons' energy to be told from noise, but by a classical estimate the band is 0.10 eV wide at half its height at 300 K. As it came, that energy is 24 meV, for a Huang–Rhys factor of 1.4, which is only for information. The two states' parabolas cross 6.1 eV up, which is the classical barrier to capture without light. Any error in HSE06's gap passes into these energies. With so little relaxation the barrier can't be told from noise either. In our tests in GaN, this method's emission peaks were 0.15 to 0.9 eV too low.", "That near the conduction-band bottom, and at so high a charge, (−1/−2) may not lie in the gap at all, given the error of the correction for the cell's size. Not every starting structure settled in the search for a distortion that traps an electron at a charge of +2, so a lower state at a charge of +1 may have been missed.", "These further numbers aren't settled. A state at a charge of +1 isn't counted, since a carrier is too loosely held for this method to be trusted on its energy. If it is counted, then by r²SCAN+rVV10's own states, at +2, +1, 0, −1 and −2, (+1/0) lies 0.04 eV above the valence-band top. A carrier in a wide orbital is counted from its band edge there, and moves with it from r²SCAN to HSE06. The energy of so spread a hole depends on the cell. At its one k-point, the perfect crystal's highest filled level lies 0.18 eV below the valence-band top.", "The remaining notes are on the crystal's structure and ground state.", "The crystal lies 11 meV per atom above another structure of this formula, one from our own calculations in space group Cmcm."], "on_the_method": {"known_error": "This sort of defect wasn't checked systematically, but donors' levels deeper than 0.1 eV were 0.4 eV from measured ones on average, and anion vacancies' 0.6 eV; formation energies were 0.5 eV off for Schottky and Frenkel pairs, nearly all in halides, and a like calculation of neutral oxygen vacancies was 0.8 eV off."}}, "run_times": {"this_property": ["Our DFT code, r²SCAN single point, 2 runs (9 atoms): 13 s (98 k-points) and 17 s (242 k-points) on 4 vCPUs (AMD EPYC).", "Our DFT code, r²SCAN single point with band energies, 2 runs (9 atoms, 98 k-points): 18 s (bands at 23 k-points) and 23 s (bands at 47 k-points) on 4 vCPUs (AMD EPYC).", "Our DFT code, HSE06 single point with band energies (9 atoms, 128 k-points, bands at 3 k-points): 95 s on 16 vCPUs (Intel Xeon).", "Our DFT code, r²SCAN single point with band energies (9 atoms, 162 k-points, bands at 4 k-points): 18 s on 4 vCPUs (Intel Xeon).", "Our DFT code, r²SCAN DFPT Γ-point phonons, permittivity and Born charges with their ground state (9 atoms, 200 k-points, further k-points of its own for the field's response): 99 s on 16 vCPUs (Intel Xeon).", "pydefect, finite-size charge corrections, 20 runs: 2 to 5 s each on 4 vCPUs (Intel Xeon), summing to 50 s.", "Its runs, timed or not, include those on the perfect crystal, and any on an element, but not those behind its hull of competing phases."]}}